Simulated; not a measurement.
{"formula": "Na3Sc3VO8", "space_group": "R-3m", "property": "band gap", "method": {"name": "HSE06, without phonons or spin–orbit coupling", "program": "dft", "known_error": "In our tests on seven magnetic oxides of Ti or V, HSE06's gap was 0.9 to 2.2 eV wider than the measured one."}, "notes": ["The least direct gap is taken within one spin.", "HSE06's band edges were sought on its k-mesh, at points where the ground state's bands lie at or near their edges, and where its own levels pointed to a narrower gap. So a place that symmetry doesn't fix is usually taken from those bands, and is only rough.", "Excitations within a partly filled d shell can absorb light far below this gap.", "Coordinates of k are in the reciprocal axes of the conventional cell.", "The remaining notes are on the crystal's structure and ground state.", "r²SCAN+U can choose the wrong magnetic order, or give one to a crystal that really has none.", "A U can give moments to a compound with one d electron that really has none, as it does the metal SrVO₃, and VO₂, whose ions really pair."], "caution": "The crystal's structure or ground state is in some doubt; see the notes after the results.", "structure": {"cell": {"a": 6.205, "c": 16.263}, "sites": [["Na", "9d", 0.5, 0, 0.5], ["Sc", "9e", 0.5, 0, 0], ["V", "3a", 0, 0, 0], ["O", "6c", 0, 0, 0.2657], ["O", "18h", 0.1554, 0.8446, 0.0637]], "relaxed_in": "r²SCAN+U (U = 1 eV on V)", "starting_structure": "a calculated one from the Alexandria database"}, "values": {"band_gap_eV": 2.97, "gap_type": "indirect", "valence_top_at": "near k = (0.29, 0.39, 0.65)", "conduction_bottom_at": "Γ", "least_direct_gap_eV": 3.08, "least_direct_gap_at": "zone-boundary point k = (0, 0.5, 1)", "sizes_of_the_largest_moments_within_atomic_spheres_μB": {"V": 0.81}}, "ground_state": {"method": "r²SCAN+U", "program": "dft", "energy_above_hull_meV_per_atom": 46, "band_gap_eV": 1.34, "magnetic_order": "ferromagnetic", "kind_of_order_is_decided_in_this_method": false}, "notes_on_the_results": {"notes": ["Both edges belong to the majority spin.", "The remaining notes are on the crystal's structure and ground state.", "The magnetic order is undecided, since the lowest states are too close to rank with confidence.", "The gap depends on the order: in r²SCAN+U and on the same k-points, another state, with opposed spins and no net moment, has a gap that is 0.05 eV wider."]}, "run_times": {"this_property": ["HSE06 single point with band energies (15 atoms, 50 k-points, bands at 3 k-points, spin-polarised): 53 s on 16 vCPUs (Intel Xeon)."]}}